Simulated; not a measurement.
{"formula": "ScZr2Co", "space_group": "Pnma", "property": "orbital make-up of the electronic states", "method": {"name": "r²SCAN, with Löwdin's projections of the states", "program": "our DFT code", "known_error": "In our tests on 61 crystals, our DFT code and VASP agreed within 0.05 eV on a centre and 1 point on a share nine times in ten, but another choice of orbitals often changes a share by 10 to 60% of itself, and typically moves a centre by 0.1 eV, or by 0.3 for an early metal's d and 0.7 for a metal's p."}, "notes": ["Our DFT code projects the states on free atoms' orbitals, made orthogonal by Löwdin's method, and our own script averages over energy, so counts and shares are approximate.", "A shell's centre is the mean energy of the middle 80% of its filled states, over all its element's atoms, and its marks are the means around their 10% and 90% points. Its count includes its share of the bonds, so a formally empty shell has one too.", "Energies are from the Fermi level, and states are counted down to −12 eV, or −17 for Sc 3d and Zr 4d. A shell may have gaps between its marks, so its centre is a mean and needn't be a level. Weight in a distant band can pull a mark far out, and the centre too.", "Densities of states are of both spins, and are converged to about 5%, except beside narrow peaks and in dips. Those at the Fermi level are averaged over about 0.1 eV, so beside a steep edge they take in its tail.", "The rest of the states lies in shells that aren't named, such as most elements' outer s, or in no orbital, as between the atoms. Most metals' empty p shells aren't projected on, so their neighbours' counts and shares take in part of that weight.", "The d shell of Sc is wide enough to take in part of the neighbours' states, so its weight in the filled states and at the Fermi level can be too high.", "The remaining notes are on the crystal's structure and ground state.", "r²SCAN puts the magnetic metals Cr, Fe and Co too low in energy beside many of their compounds, so one that has been made can seem unstable, most of all where that element is among its competing phases."], "values": {"filled_shells": {"Sc 3d": {"electrons_per_atom": 1.8, "centre_eV": -1.43, "lower_mark_eV": -3.0, "upper_mark_eV": -0.2}, "Zr 4d": {"electrons_per_atom": 3.2, "centre_eV": -1.71, "lower_mark_eV": -3.1, "upper_mark_eV": -0.3}, "Co 3d": {"electrons_per_atom": 7.9, "centre_eV": -2.03, "lower_mark_eV": -2.8, "upper_mark_eV": -1.0}}, "states_at_the_fermi_level_per_eV_per_atom": 0.88, "mean_states_per_eV_per_atom_in_ranges_from_the_fermi_level": {"−1.5 to 0 eV": 0.99, "−0.3 to 0 eV": 1.05, "0 to 0.3 eV": 1.07, "0 to 1.5 eV": 1.15}, "shares_at_the_fermi_level_percent": {"Zr 4d": 51, "Sc 3d": 19, "Co 3d": 14, "the rest": 16}, "states_at_the_fermi_level_per_eV_per_atom_of_its_element": {"Sc 3d": 0.69, "Zr 4d": 0.89, "Co 3d": 0.48}}, "structure": {"cell": {"a": 6.201, "b": 9.084, "c": 5.738}, "sites": [["Sc", "4c", 0.0322, 0.25, 0.146], ["Zr", "8d", 0.1711, 0.0638, 0.6806], ["Co", "4c", 0.3872, 0.25, 0.9191]], "relaxed_in": "r²SCAN", "starting_structure": "a calculated one from the Alexandria database"}, "ground_state": {"method": "r²SCAN", "program": "our DFT code", "energy_above_hull_meV_per_atom": 64, "magnetic_order": "none"}, "notes_on_the_results": {"notes": ["Within 1.5 eV of the Fermi level the density of states, per eV and atom and averaged over about 0.1 eV, is highest (1.39) at +1.15 eV. Within 1.5 eV of the Fermi level it is lowest (0.85) at +0.50 eV."]}, "run_times": {"this_property": ["Our DFT code, r²SCAN single point with density of states (16 atoms, 144 k-points, 1,056-point k-mesh for the density of states): 67 s on 16 vCPUs (AMD EPYC)."]}}